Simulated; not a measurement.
{"material": "amorphous SiO₂/largely crystalline HfO₂ with an oxide layer of 75% Ho and 25% Gd", "family": "dipole layers between amorphous silica and largely crystalline hafnia", "design": {"dopant": "Ho", "codopant": "Gd", "share": 25}, "added_cations_1e14_per_cm2": {"Gd": 1.81, "Ho": 5.44}, "method": "Learned potentials made this structure. NEP89 quenched the two films, and PET-MAD relaxed them, and then, with every mass set to 25 u, melted the middle of the stack at 5000 K, held it at 3200 K for 4.5 ps, cooled it to 1400 K in 9 ps and then to 100 K, and relaxed it. r²SCAN in VASP at 420 eV (PAW, Γ point, dipole correction) then relaxed it for up to 12 steps, towards 0.12 eV/Å. Atoms tagged 0 stayed where the potentials put them, and those tagged 2 moved as one body. A threshold shift is the vacuum step of a blank, which is the same stack with a layer of HfO₂, less this stack's. The learned potential is poor for open 4f shells, so it melted Y in place of Gd, and only the DFT relaxation tells the two apart. There Gd is trivalent, with its 4f electrons held in the core, so their levels are left out of the gap. The learned potential is poor for open 4f shells, so it melted Y in place of Ho, and only the DFT relaxation tells the two apart. There Ho is trivalent, with its 4f electrons held in the core, so their levels are left out of the gap. Our DFT code has no PAW file of Eu, Gd or Yb with 4f in the core, so VASP calculated these cells. The undoped ones are our DFT code's.", "check_against_measurements": "This method missed its check: for six elements, differences between mean shifts were 0.32 V off, where 0.25 was allowed and predicting no change gives 0.44. That supports a large change's direction, and not its size. The other quantities are unchecked. Measured with Gd alone, in other stacks: about −0.35 V from a cap of unknown dose, though +0.11 V without the gate's silicon overlayer (Caraveo-Frescas et al., Applied Physics Letters, 2012). No measured shift was compared for Ho.", "limits": "There is no silicon channel, gate metal or fixed charge, and the layer was put at the interface by hand. The potentials have no explicit long-range electrostatics. PET-MAD's energies favour large dipoles more than r²SCAN's do, so it probably exaggerates differences between layers. The slab's free faces can set its gap. The melt's height is fixed by an assumed volume for each oxide, which the added thickness mostly repeats.", "note": "This is one small glass. Its step scatters from glass to glass by 0.6 to 1.2 V, depending on the layer, so only the mean of many is a prediction. A state's shares are of its weight inside VASP's PAW spheres, and another division would give other shares.", "caution": "Some of these results are doubtful; see the notes after them.", "zero_of_the_shifts": "The blank only adds HfO₂ to HfO₂, which should shift nothing, yet its vacuum step lies 0.26 ± 0.05 V from that of the stack with no layer, for an unknown cause. So the zero of these shifts is unsure by about that much, and those from the blank were mostly more negative than the measured ones. This layer's mean shift is negative from the blank and positive from the stack with no layer, so the calculation doesn't show which way it moves a threshold.", "threshold_shift_of_all_cells_V": {"mean": -0.245, "standard_error": 0.076, "cells": 127, "mean_from_the_stack_with_no_layer": 0.015}, "r2SCAN": {"vacuum_step_hafnia_less_silica_eV": -0.524, "slab_gap_eV": 2.716, "highest_filled_state_shares": {"Si": 0.0, "O": 0.74, "Hf": 0.02, "Ho": 0.2, "Gd": 0.04}, "lowest_empty_state_shares": {"Si": 0.38, "O": 0.6, "Hf": 0.0, "Ho": 0.01, "Gd": 0.0}, "threshold_shift_V": -0.327, "largest_force_left_eV_per_angstrom": 0.509, "dopants": {"Gd": {"effective_coordination_number": 5.59, "oxygen_bond_angstrom": 2.287, "share_of_its_oxygens_on_Si": 0.31, "share_of_its_oxygens_on_Hf": 0.54}, "Ho": {"effective_coordination_number": 4.58, "oxygen_bond_angstrom": 2.206, "share_of_its_oxygens_on_Si": 0.46, "share_of_its_oxygens_on_Hf": 0.46}}, "Si_O_Si_bridges": 41, "oxygens_on_one_Si": 13, "O_O_bonds": 0}, "structure_from_the_learned_potentials": {"cell_angstrom": [10.5, 10.5, 29.0], "elements": "Si O Si O O O O O O Si O O O O Si Si O Si O Si O O O O Si O Si Si O O Si O O Si Si Si O O O Si O Si O O O Si Si Si Si O O O O O O O O O O O Si Si O O Si O O Si O O O O O O O Hf Hf O O Hf O O O Hf O O Hf O Hf O O Hf O Hf O O Hf Hf O O Hf O O Hf O O O O Hf Hf Hf O O O O O Hf O Hf O O O O O O O O Hf Hf O O O Hf Hf Hf O O O O O O Hf Hf O O O Ho O O Ho O O O O Ho O Ho O Ho Gd Ho Gd O O", "tags": "00010100001101010001111001111001111101100101001000011001000111011110001111212111112121212121211111221211212122221112212222211211122122121222122211111111111111111111", "positions_angstrom": [[9.522, 5.212, 6.279], [1.116, 10.161, 7.49], [8.882, 2.516, 6.272], [1.013, 0.809, 12.479], [2.77, 6.05, 5.447], [6.965, 5.834, 11.462], [8.828, 3.955, 5.495], [6.67, 3.954, 8.845], [2.35, 8.626, 5.564], [1.227, 9.735, 5.9], [2.552, 9.399, 14.366], [1.339, 5.764, 11.959], [7.623, 1.512, 6.005], [4.325, 8.442, 9.769], [9.323, 7.994, 6.219], [3.419, 4.464, 9.0], [2.025, 3.406, 5.184], [4.542, 7.228, 8.73], [2.175, 1.933, 7.235], [2.197, 1.868, 12.731], [8.592, 1.332, 10.493], [0.215, 1.287, 9.03], [1.401, 3.24, 12.222], [5.944, 7.46, 7.911], [6.15, 8.318, 6.531], [3.498, 1.789, 11.781], [0.476, 7.034, 11.608], [10.426, 8.351, 9.099], [2.799, 0.244, 9.377], [8.635, 5.38, 7.647], [1.447, 2.0, 5.778], [5.12, 0.124, 10.897], [6.004, 2.489, 10.843], [8.145, 9.544, 15.542], [8.468, 5.326, 11.464], [2.219, 4.496, 11.55], [1.71, 0.561, 5.057], [4.213, 3.088, 9.148], [3.02, 9.421, 11.734], [3.375, 7.465, 6.015], [9.518, 6.581, 5.436], [5.116, 1.529, 11.796], [7.717, 8.217, 6.111], [4.344, 5.771, 9.369], [3.365, 7.484, 7.64], [2.111, 4.739, 6.16], [2.603, 8.502, 13.0], [8.258, 4.146, 8.622], [6.875, 0.624, 7.171], [3.033, 4.495, 7.456], [9.944, 7.774, 7.725], [9.503, 9.017, 14.882], [8.924, 4.299, 12.596], [5.924, 9.937, 6.623], [8.842, 2.826, 7.87], [9.711, 9.555, 9.764], [4.935, 7.755, 5.56], [0.576, 4.932, 6.659], [10.242, 9.147, 5.53], [0.896, 7.543, 10.027], [9.184, 0.565, 9.26], [5.76, 2.702, 9.262], [5.98, 1.523, 8.164], [9.417, 6.728, 11.48], [3.791, 9.849, 10.388], [8.915, 4.505, 10.049], [5.656, 1.507, 13.295], [1.67, 0.915, 8.387], [10.326, 1.927, 5.9], [8.086, 10.448, 8.017], [2.1, 4.392, 9.916], [1.024, 8.143, 12.652], [6.53, 0.677, 18.325], [1.349, 0.677, 16.473], [1.34, 4.628, 23.939], [1.293, 10.434, 18.504], [8.345, 6.073, 22.409], [8.02, 3.45, 19.757], [8.141, 8.699, 19.695], [10.094, 7.694, 19.71], [7.959, 3.744, 16.815], [1.431, 9.025, 20.073], [6.588, 2.237, 21.933], [9.858, 2.419, 19.855], [1.333, 2.184, 23.876], [2.816, 9.131, 17.964], [3.089, 3.48, 23.515], [1.358, 6.469, 20.089], [6.59, 3.487, 23.519], [6.484, 5.91, 18.338], [4.843, 9.878, 23.935], [3.277, 2.381, 19.864], [10.087, 7.48, 21.918], [3.046, 7.763, 19.709], [8.364, 0.965, 20.289], [8.546, 0.521, 16.288], [8.413, 10.167, 18.24], [4.736, 10.19, 17.789], [6.593, 10.207, 22.122], [8.346, 9.885, 23.933], [6.558, 2.0, 19.853], [3.093, 4.951, 22.123], [9.788, 6.413, 18.184], [6.551, 7.413, 19.786], [10.09, 10.206, 22.112], [1.358, 3.45, 16.475], [3.088, 2.23, 21.927], [3.342, 6.534, 18.043], [4.843, 0.821, 22.413], [10.093, 8.734, 23.501], [1.341, 0.818, 22.4], [10.082, 2.234, 21.921], [4.798, 1.005, 20.353], [1.343, 1.408, 20.15], [8.333, 6.22, 20.289], [8.341, 2.192, 23.885], [4.843, 6.069, 22.412], [5.84, 4.737, 14.4], [3.094, 8.732, 23.505], [6.603, 7.485, 21.927], [3.096, 7.478, 21.923], [3.095, 10.203, 22.115], [4.837, 4.63, 23.943], [9.816, 1.857, 14.31], [3.188, 1.221, 18.207], [1.342, 7.437, 23.871], [5.154, 3.421, 19.614], [8.379, 4.982, 18.421], [2.832, 2.19, 16.266], [8.353, 7.441, 23.884], [6.592, 4.958, 22.13], [5.046, 8.734, 19.311], [8.341, 0.825, 22.407], [1.342, 6.064, 22.405], [4.587, 4.961, 18.42], [4.836, 2.187, 23.889], [4.756, 1.138, 16.094], [4.848, 7.438, 23.882], [8.342, 4.635, 23.94], [10.092, 4.952, 22.119], [4.747, 6.309, 20.297], [6.598, 8.735, 23.511], [10.088, 3.481, 23.511], [1.344, 9.878, 23.926], [2.674, 1.883, 14.277], [2.766, 4.082, 19.057], [6.149, 3.095, 15.508], [10.185, 3.86, 18.553], [1.435, 6.483, 16.06], [5.257, 5.8, 12.76], [3.715, 4.573, 12.008], [9.975, 1.185, 18.316], [7.69, 8.819, 16.958], [4.391, 3.763, 16.796], [2.992, 7.729, 16.047], [4.864, 8.987, 16.293], [4.971, 10.202, 14.457], [6.969, 9.67, 14.469], [9.818, 2.461, 16.381], [1.268, 5.313, 17.774], [9.667, 2.348, 12.23], [0.48, 10.439, 14.506], [10.245, 9.158, 18.243], [3.736, 7.428, 13.403]]}, "structure_after_r2SCAN": {"cell_angstrom": [10.5, 10.5, 29.0], "elements": "Si O Si O O O O O O Si O O O O Si Si O Si O Si O O O O Si O Si Si O O Si O O Si Si Si O O O Si O Si O O O Si Si Si Si O O O O O O O O O O O Si Si O O Si O O Si O O O O O O O Hf Hf O O Hf O O O Hf O O Hf O Hf O O Hf O Hf O O Hf Hf O O Hf O O Hf O O O O Hf Hf Hf O O O O O Hf O Hf O O O O O O O O Hf Hf O O O Hf Hf Hf O O O O O O Hf Hf O O O Ho O O Ho O O O O Ho O Ho O Ho Gd Ho Gd O O", "tags": "00010100001101010001111001111001111101100101001000011001000111011110001111212111112121212121211111221211212122221112212222211211122122121222122211111111111111111111", "positions_angstrom": [[9.522, 5.212, 6.279], [1.116, 10.161, 7.49], [8.882, 2.516, 6.272], [0.709, 0.753, 12.102], [2.77, 6.05, 5.447], [6.682, 5.726, 11.42], [8.828, 3.955, 5.495], [6.67, 3.954, 8.845], [2.35, 8.626, 5.564], [1.227, 9.735, 5.9], [2.115, 9.312, 14.218], [1.077, 5.685, 11.958], [7.623, 1.512, 6.005], [4.339, 8.453, 9.755], [9.323, 7.994, 6.219], [3.389, 4.48, 9.01], [2.025, 3.406, 5.184], [4.542, 7.228, 8.73], [2.175, 1.933, 7.235], [1.892, 1.758, 12.485], [8.448, 1.382, 10.344], [0.204, 1.291, 9.022], [1.193, 3.208, 12.089], [5.944, 7.46, 7.911], [6.15, 8.318, 6.531], [3.279, 1.783, 11.644], [0.177, 6.915, 11.575], [10.313, 8.304, 9.139], [2.801, 0.226, 9.354], [8.635, 5.38, 7.647], [1.447, 2.0, 5.778], [4.966, 0.06, 11.072], [5.882, 2.415, 10.873], [7.305, 9.11, 14.809], [8.197, 5.276, 11.472], [2.05, 4.49, 11.52], [1.71, 0.561, 5.057], [4.207, 3.118, 9.149], [2.801, 9.277, 11.628], [3.375, 7.465, 6.015], [9.518, 6.581, 5.436], [4.899, 1.531, 11.822], [7.717, 8.217, 6.111], [4.307, 5.786, 9.383], [3.365, 7.484, 7.64], [2.111, 4.739, 6.16], [2.249, 8.412, 12.877], [8.258, 4.146, 8.622], [6.875, 0.624, 7.171], [3.033, 4.495, 7.456], [9.944, 7.774, 7.725], [8.689, 8.83, 14.053], [8.644, 4.279, 12.626], [5.924, 9.937, 6.623], [8.842, 2.826, 7.87], [9.687, 9.57, 9.77], [4.935, 7.755, 5.56], [0.576, 4.932, 6.659], [10.242, 9.147, 5.53], [0.696, 7.376, 10.028], [9.172, 0.566, 9.222], [5.749, 2.698, 9.278], [5.98, 1.523, 8.164], [9.121, 6.676, 11.434], [3.709, 9.8, 10.399], [8.832, 4.449, 10.1], [5.243, 1.562, 13.387], [1.67, 0.915, 8.387], [10.326, 1.927, 5.9], [8.086, 10.448, 8.017], [2.032, 4.422, 9.877], [0.664, 8.126, 12.528], [5.649, 0.09, 18.013], [0.369, 0.364, 16.065], [0.3, 4.171, 23.518], [0.279, 9.996, 18.066], [7.305, 5.616, 21.988], [6.989, 2.966, 19.296], [7.072, 8.206, 19.082], [9.071, 7.228, 19.286], [7.061, 3.3, 16.411], [0.439, 8.619, 19.66], [5.548, 1.781, 21.512], [8.832, 1.914, 19.414], [0.293, 1.728, 23.456], [1.874, 8.745, 17.579], [2.049, 3.024, 23.095], [0.33, 6.058, 19.659], [5.55, 3.03, 23.099], [5.49, 5.432, 17.966], [3.803, 9.422, 23.515], [2.245, 1.991, 19.491], [9.047, 7.023, 21.497], [2.023, 7.367, 19.336], [7.358, 0.538, 19.947], [7.46, 0.101, 15.661], [7.435, 9.582, 17.558], [3.728, 9.906, 17.653], [5.553, 9.75, 21.702], [7.306, 9.428, 23.513], [5.587, 1.505, 19.459], [2.053, 4.494, 21.703], [8.787, 5.964, 17.766], [5.537, 6.942, 19.398], [9.049, 9.75, 21.691], [0.372, 3.115, 15.968], [2.048, 1.773, 21.507], [2.396, 6.149, 17.689], [3.803, 0.365, 21.993], [9.053, 8.277, 23.081], [0.301, 0.362, 21.98], [9.042, 1.777, 21.501], [3.759, 0.53, 19.894], [0.283, 0.951, 19.725], [7.329, 5.781, 19.887], [7.301, 1.735, 23.464], [3.803, 5.613, 21.991], [5.252, 4.811, 14.419], [2.054, 8.276, 23.085], [5.563, 7.029, 21.506], [2.056, 7.022, 21.502], [2.055, 9.746, 21.694], [3.797, 4.174, 23.523], [9.225, 1.524, 13.888], [2.093, 0.846, 17.87], [0.302, 6.98, 23.45], [4.132, 2.906, 19.153], [7.411, 4.505, 18.017], [1.936, 1.925, 16.027], [7.312, 6.985, 23.463], [5.552, 4.501, 21.709], [4.0, 8.271, 19.054], [7.301, 0.369, 21.986], [0.302, 5.608, 21.984], [3.583, 4.551, 18.119], [3.796, 1.731, 23.468], [3.896, 0.93, 16.097], [3.808, 6.981, 23.461], [7.302, 4.179, 23.52], [9.052, 4.495, 21.699], [3.731, 5.808, 19.91], [5.558, 8.278, 23.091], [9.048, 3.025, 23.091], [0.304, 9.422, 23.506], [2.272, 1.646, 14.052], [1.744, 3.648, 18.612], [5.237, 2.963, 15.22], [9.205, 3.39, 18.158], [0.685, 6.37, 15.635], [5.017, 5.949, 12.793], [3.535, 4.626, 12.014], [8.89, 0.684, 17.85], [7.068, 8.229, 16.194], [3.355, 3.532, 16.386], [2.456, 7.312, 15.737], [4.158, 8.801, 16.143], [4.267, 10.16, 14.427], [5.987, 9.021, 13.873], [8.906, 1.978, 15.957], [0.29, 4.993, 17.226], [9.424, 2.413, 12.02], [-0.162, 10.124, 13.961], [9.281, 8.685, 17.84], [3.209, 7.226, 13.361]]}, "notes_on_the_results": {"known_limit": "Where our DFT code holds a lanthanide's 4f shell in the core, it uses pslibrary's PAW files with an added f projector. That projector was set by agreement with VASP, so a repeat in VASP isn't wholly independent. "}, "run_times": ["melt and quench of 2 cells with the learned potential PET-MAD, 64 runs (164 atoms): 2,476 to 5,236 s each on 4 vCPUs (AMD EPYC, Intel Xeon).", "r²SCAN relaxation in VASP, 128 runs (164 atoms): 1,748 to 6,874 s each on 16 vCPUs (AMD EPYC, Intel Xeon).", "HSE06 single point in VASP, 4 runs (164 atoms): 1,313 to 2,103 s each on 16 vCPUs (AMD EPYC, Intel Xeon)."]}